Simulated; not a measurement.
{"formula": "Ca2Pd4AlGe3", "space_group": "P-4m2", "property": "relaxed structure and formation energy", "method": {"name": "r²SCAN", "program": "dft", "known_error": "On alloys and other crystals with few anions or none in our tests, it missed measured formation enthalpies by 0.05 eV per atom and volumes by 1.5% on average. Its competing phases and elements may have used any of our builds. Put on one zero, their energies agreed within 0.13 meV per atom in nine of ten, but about one magnetic run in fifty ended in another state."}, "notes": ["A learned potential took the relaxation's first steps, and DFT finished it. No distortion of lower symmetry was looked for, except any that an order of spins or orbitals brings, so the crystal may be unstable against one.", "The hull is built from a list of measured and predicted phases of these elements, in the same method. Most of those were relaxed by a learned potential and then loosely by DFT, which in a few left the potential's cell as it was.", "In our tests the cohesive energies of 22 transition metals missed by 0.4 eV per atom on average, and a compound carries its elements' errors in proportion.", "The states at the Fermi level are averaged over about 0.1 eV.", "A label such as Pd1 counts that element's sites, in the structure's order.", "The formation energy is relative to fcc Ca, fcc Pd (ferromagnetic in r²SCAN, unlike the real metal; the moments lower that metal by about 10 meV per Pd atom), fcc Al and diamond Ge.", "Our list of phases has no other structure of this formula, so none was compared."], "values": {"formation_energy_eV_per_atom": -0.749, "energy_above_hull_meV_per_atom": 60, "cohesive_energy_eV_per_atom": 4.33, "band_gap_eV": 0.0, "states_at_fermi_level_per_eV_per_atom": 0.48, "unenhanced_sommerfeld_coefficient_mJ_per_K2_per_mol_of_atoms": 1.12, "density_g_per_cm3": 6.69, "volume_Å3_per_atom": 18.62, "magnetic_order": "none", "dimensions_of_bonding": 3, "is_polar": false, "nearest_neighbours_Å": {"Pd–Ge": 2.47, "Pd–Al": 2.54, "Ca–Pd": 3.22}, "neighbours": {"Ca": "8 Pd (4 at 3.22 and 4 at 3.35 Å), 6 Ge (4 at 3.22 and 2 at 3.38 Å) and 2 Al at 3.38 Å [1 more Ge at 3.98 Å]", "Pd1 and Pd2": "4 Ge at 2.51 Å, 4 Pd at 2.98 Å and 4 Ca at 3.35 Å", "Pd3": "3 Ge (1 at 2.47 and 2 at 2.54 Å), 2 Al at 2.54 Å and 4 Ca at 3.22 Å", "Al": "4 Pd at 2.54 Å, 4 Ge at 2.98 Å and 4 Ca at 3.38 Å [distorted cuboctahedron]", "Ge1": "4 Pd at 2.54 Å, 4 Al at 2.98 Å and 4 Ca at 3.38 Å [distorted cuboctahedron]", "Ge2": "5 Pd (1 at 2.47 and 4 at 2.51 Å) and 4 Ca at 3.22 Å"}, "lowest_mixture_of_other_formulas": [{"formula": "Ca5Pd6Ge6", "space_group": "Im-3m", "share_of_atoms": 0.425, "formation_energy_eV_per_atom": -0.825, "structure_is_from": "the Materials Project"}, {"formula": "CaPd2Ge2", "space_group": "I4/mmm", "share_of_atoms": 0.375, "formation_energy_eV_per_atom": -0.729, "structure_is_from": "the Materials Project"}, {"formula": "PdAl", "space_group": "P2_13", "share_of_atoms": 0.2, "formation_energy_eV_per_atom": -0.926, "structure_is_from": "the Materials Project"}], "energy_above_that_mixture_meV_per_atom": 60}, "structure": {"cell": {"a": 4.208, "c": 10.518}, "sites": [["Ca", "2g", 0, 0.5, 0.2482], ["Pd", "1a", 0, 0, 0], ["Pd", "1b", 0.5, 0.5, 0], ["Pd", "2g", 0, 0.5, 0.6345], ["Al", "1c", 0.5, 0.5, 0.5], ["Ge", "1d", 0, 0, 0.5], ["Ge", "2g", 0, 0.5, 0.8698]], "relaxed_in": "r²SCAN", "before_relaxation": {"source": "a calculated one from the Alexandria database", "space_group": "P-4m2", "cell": {"a": 4.155, "c": 10.984}, "sites": [["Ca", "2g", 0, 0.5, 0.2478], ["Pd", "1a", 0, 0, 0], ["Pd", "1b", 0.5, 0.5, 0], ["Pd", "2g", 0, 0.5, 0.6373], ["Al", "1c", 0.5, 0.5, 0.5], ["Ge", "1d", 0, 0, 0.5], ["Ge", "2g", 0, 0.5, 0.8661]]}}, "notes_on_the_results": {"notes": ["No lower state came from starting with parallel or opposed spins."]}, "run_times": {"relaxation_and_ground_state": ["The learned potential PET-MAD, first guess at the structure, which DFT may not use (10 atoms): 11 s on 4 vCPUs (AMD EPYC).", "r²SCAN single point, 9 runs (10 atoms): from 8 s (216 k-points, light settings) to 28 s (486 k-points) on 4 vCPUs (AMD EPYC), summing to 2.5 min.", "r²SCAN single point, 3 runs (20 atoms, spin-polarised, light settings): from 16 s (98 k-points) to 29 s (128 k-points) on 16 vCPUs (AMD EPYC), summing to 69 s.", "r²SCAN relaxation (10 atoms, 196 k-points, 4 steps): 26 s on 4 vCPUs (AMD EPYC).", "r²SCAN relaxation (10 atoms, 486 k-points, 4 steps): 14 s on 16 vCPUs (AMD EPYC).", "r²SCAN single point with band energies (10 atoms, 256 k-points, bands at 126 k-points): 16 s on 16 vCPUs (AMD EPYC).", "Together these used 39 vCPU-minutes."]}}